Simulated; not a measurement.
{"material": "amorphous SiO₂/largely crystalline HfO₂ with an oxide layer of 75% Sn and 25% Sr", "family": "dipole layers between amorphous silica and largely crystalline hafnia", "design": {"dopant": "Sr", "codopant": "Sn", "share": 75}, "added_cations_1e14_per_cm2": {"Sn": 5.44, "Sr": 1.81}, "method": "Learned potentials made this structure. NEP89 quenched the two films, and PET-MAD relaxed them, and then, with every mass set to 25 u, melted the middle of the stack at 5000 K, held it at 3200 K for 4.5 ps, cooled it to 1400 K in 9 ps and then to 100 K, and relaxed it. r²SCAN at 500 eV (PAW, Γ point, dipole correction) then relaxed it for up to 12 steps, towards 0.12 eV/Å. Atoms tagged 0 stayed where the potentials put them, and those tagged 2 moved as one body. The undoped stacks' and crystalline oxides' values were calculated beforehand in the DFT code, with the same PAW files. A threshold shift is the vacuum step of a blank, which is the same stack with a layer of HfO₂, less this stack's.", "check_against_measurements": "This method missed its check: for six elements, differences between mean shifts were 0.32 V off, where 0.25 was allowed and predicting no change gives 0.44. That supports a large change's direction, and not its size. The other quantities are unchecked. No measured shift was compared for Sn. Measured with Sr alone, in other stacks: the most negative of five caps of unknown dose (Kirsch et al., Applied Physics Letters, 2008), whose shifts were 0.25 to 0.6 V in size (Sivasubramani et al., VLSI Symposium 2007).", "limits": "There is no silicon channel, gate metal or fixed charge, and the layer was put at the interface by hand. The potentials have no explicit long-range electrostatics. PET-MAD's energies favour large dipoles more than r²SCAN's do, so it probably exaggerates differences between layers. The slab's free faces can set its gap. The melt's height is fixed by an assumed volume for each oxide, which the added thickness mostly repeats.", "note": "This is one small glass. Its step scatters from glass to glass by 0.6 to 1.2 V, depending on the layer, so only the mean of many is a prediction. A state's shares are as the DFT code divides it among the atoms, and another division would give other shares.", "zero_of_the_shifts": "The blank only adds HfO₂ to HfO₂, which should shift nothing, yet its vacuum step lies 0.26 ± 0.05 V from that of the stack with no layer, for an unknown cause. So the zero of these shifts is unsure by about that much, and those from the blank were mostly more negative than the measured ones.", "threshold_shift_of_all_cells_V": {"mean": -0.288, "standard_error": 0.073, "cells": 123, "mean_from_the_stack_with_no_layer": -0.022}, "r2SCAN": {"vacuum_step_hafnia_less_silica_eV": -1.8, "slab_gap_eV": 2.385, "highest_filled_state_shares": {"Si": 0.0, "O": 0.94, "Hf": 0.01, "Sn": 0.03, "Sr": 0.02}, "lowest_empty_state_shares": {"Si": 0.03, "O": 0.61, "Hf": 0.04, "Sn": 0.31, "Sr": 0.02}, "threshold_shift_V": 0.256, "largest_force_left_eV_per_angstrom": 0.064, "dopants": {"Sn": {"effective_coordination_number": 4.74, "oxygen_bond_angstrom": 2.009, "share_of_its_oxygens_on_Si": 0.25, "share_of_its_oxygens_on_Hf": 0.58}, "Sr": {"effective_coordination_number": 4.1, "oxygen_bond_angstrom": 2.487, "share_of_its_oxygens_on_Si": 0.4, "share_of_its_oxygens_on_Hf": 0.3}}, "Si_O_Si_bridges": 43, "oxygens_on_one_Si": 10, "O_O_bonds": 0}, "structure_from_the_learned_potentials": {"cell_angstrom": [10.5, 10.5, 29.0], "elements": "Si O Si Si Si O O O O Si O O Si O O O O O Si O O Si O O Si Si O Si O Si O O O O Si O O Si O Si O O O Si Si O Si Si Si O Si O O O Si O O O O O O O O Si O O O O O Si O O Hf O Hf O O O O O O Hf O O O Hf Hf O Hf O O Hf Hf Hf O O Hf O Hf O O Hf Hf Hf O Hf O O O Hf O O Hf Hf Hf O O O O O O Hf O O Hf O O O O O O O O O O Hf O O Hf Hf O O O O O O O Sn O O Sn O Sn O O O O Sn Sn Sr O O O Sr O Sn", "tags": "0000100111000100000111001101100111011011100001101100001110011011110010002212121222122121222221112111211221222211221221211221112222211111121111111111111111111111111111", "positions_angstrom": [[8.664, 9.329, 6.14], [10.185, 8.838, 6.079], [7.684, 6.596, 5.993], [7.259, 2.282, 8.419], [7.894, 8.779, 11.561], [2.057, 10.131, 6.061], [5.978, 1.662, 7.626], [2.287, 5.35, 10.404], [4.139, 2.969, 15.382], [2.783, 2.356, 9.035], [9.453, 3.037, 5.147], [3.985, 9.291, 7.537], [4.941, 5.082, 6.167], [10.106, 10.034, 9.716], [10.035, 4.465, 7.396], [1.264, 8.725, 8.125], [8.048, 9.364, 7.66], [1.68, 3.224, 8.193], [7.469, 8.053, 8.46], [3.743, 9.462, 12.542], [3.54, 7.337, 9.283], [2.491, 8.59, 11.993], [6.226, 5.941, 5.65], [8.746, 0.332, 5.53], [5.238, 4.369, 9.097], [3.594, 6.275, 10.493], [8.416, 2.32, 7.304], [9.172, 0.723, 10.473], [4.166, 3.184, 9.193], [5.539, 1.998, 6.08], [4.389, 0.881, 5.809], [0.372, 5.556, 12.243], [0.427, 7.415, 10.291], [7.962, 1.358, 9.551], [3.386, 0.126, 6.851], [2.483, 1.934, 10.577], [0.037, 4.899, 9.682], [2.026, 5.938, 6.014], [8.302, 10.323, 11.544], [5.12, 9.801, 11.687], [6.723, 3.701, 9.057], [6.88, 1.986, 5.157], [7.811, 8.13, 5.392], [4.512, 8.522, 8.838], [0.859, 4.606, 8.31], [10.032, 1.738, 11.298], [3.814, 4.273, 14.42], [1.22, 8.806, 6.504], [0.752, 5.871, 10.724], [4.951, 5.389, 10.368], [9.922, 4.499, 5.767], [8.8, 5.603, 5.371], [1.813, 5.718, 7.615], [5.887, 7.891, 8.319], [10.197, 8.332, 13.65], [2.496, 5.18, 14.789], [6.354, 8.825, 12.202], [4.932, 5.23, 7.77], [3.539, 5.602, 5.548], [2.015, 9.33, 10.629], [1.747, 1.551, 16.361], [0.9, 5.006, 5.25], [4.865, 9.467, 10.118], [0.768, 8.904, 9.65], [7.858, 8.105, 10.063], [8.962, 8.06, 12.583], [4.967, 3.49, 5.856], [1.839, 7.519, 5.761], [3.256, 7.136, 11.847], [8.409, 1.913, 5.733], [7.998, 6.759, 7.608], [3.024, 1.074, 8.094], [6.256, 5.262, 22.328], [7.368, 3.512, 22.037], [4.41, 10.434, 19.744], [10.089, 0.01, 21.84], [2.941, 3.612, 18.2], [7.698, 1.763, 23.851], [8.233, 3.434, 18.349], [4.889, 1.76, 23.803], [10.088, 3.505, 21.835], [3.592, 0.009, 23.426], [8.39, 7.016, 18.26], [2.119, 0.009, 22.034], [7.369, 0.014, 22.038], [1.944, 8.62, 18.122], [1.004, 1.759, 22.317], [5.99, 5.311, 20.174], [1.006, 8.759, 22.319], [2.447, 8.76, 23.849], [2.447, 1.762, 23.842], [8.844, 3.509, 23.424], [1.006, 5.258, 22.318], [9.744, 3.472, 19.765], [2.924, 10.498, 18.254], [0.167, 9.856, 17.834], [6.257, 8.764, 22.326], [8.71, 5.252, 19.99], [9.819, 7.052, 19.726], [8.707, 1.694, 20.032], [4.84, 0.012, 21.843], [4.556, 7.015, 19.668], [1.926, 5.327, 18.567], [8.843, 0.012, 23.426], [7.7, 5.26, 23.853], [3.469, 1.828, 12.268], [10.141, 1.76, 23.796], [4.89, 5.261, 23.802], [2.118, 7.009, 22.035], [6.253, 1.763, 22.327], [5.835, 10.449, 18.361], [4.709, 10.089, 15.243], [3.592, 7.008, 23.427], [3.59, 3.509, 23.426], [9.837, 10.424, 19.715], [10.086, 7.008, 21.836], [4.89, 8.759, 23.799], [5.926, 8.67, 20.196], [2.447, 5.259, 23.848], [3.155, 6.854, 18.045], [5.951, 1.954, 20.154], [8.846, 7.01, 23.427], [7.7, 8.766, 23.853], [0.711, 1.732, 19.834], [4.481, 3.58, 19.744], [3.399, 5.306, 20.039], [4.839, 7.01, 21.843], [10.142, 5.258, 23.792], [4.839, 3.51, 21.844], [2.119, 3.511, 22.031], [10.142, 8.755, 23.795], [8.639, 8.786, 19.978], [3.472, 1.802, 19.884], [8.356, 0.076, 18.212], [7.657, 4.779, 16.307], [7.188, 8.731, 18.491], [0.726, 5.178, 20.187], [7.368, 7.013, 22.043], [7.114, 1.632, 18.548], [7.251, 5.373, 18.538], [0.227, 3.815, 17.883], [0.709, 8.793, 20.144], [10.288, 7.077, 14.681], [2.189, 8.937, 16.178], [3.703, 3.695, 12.905], [10.184, 3.878, 14.749], [9.945, 9.707, 14.483], [9.266, 10.099, 16.366], [7.66, 8.917, 16.407], [6.886, 2.051, 16.559], [5.892, 3.672, 16.09], [5.898, 7.07, 18.077], [2.057, 1.818, 18.302], [3.397, 8.666, 19.784], [5.149, 5.18, 14.842], [5.196, 0.897, 11.909], [1.193, 8.477, 12.961], [9.224, 3.424, 16.473], [2.929, 0.19, 15.515], [5.59, 7.988, 15.376], [0.627, 6.928, 18.195], [9.428, 1.532, 15.883], [5.624, 3.962, 18.074], [10.436, 1.581, 13.577], [2.348, 1.05, 13.681], [0.675, 5.436, 14.15]]}, "structure_after_r2SCAN": {"cell_angstrom": [10.5, 10.5, 29.0], "elements": "Si O Si Si Si O O O O Si O O Si O O O O O Si O O Si O O Si Si O Si O Si O O O O Si O O Si O Si O O O Si Si O Si Si Si O Si O O O Si O O O O O O O O Si O O O O O Si O O Hf O Hf O O O O O O Hf O O O Hf Hf O Hf O O Hf Hf Hf O O Hf O Hf O O Hf Hf Hf O Hf O O O Hf O O Hf Hf Hf O O O O O O Hf O O Hf O O O O O O O O O O Hf O O Hf Hf O O O O O O O Sn O O Sn O Sn O O O O Sn Sn Sr O O O Sr O Sn", "tags": "0000100111000100000111001101100111011011100001101100001110011011110010002212121222122121222221112111211221222211221221211221112222211111121111111111111111111111111111", "positions_angstrom": [[8.664, 9.329, 6.14], [10.185, 8.838, 6.079], [7.684, 6.596, 5.993], [7.259, 2.282, 8.419], [7.889, 8.848, 11.528], [2.057, 10.131, 6.061], [5.978, 1.662, 7.626], [2.25, 5.372, 10.344], [4.061, 3.153, 15.044], [2.774, 2.359, 9.013], [9.453, 3.037, 5.147], [3.985, 9.291, 7.537], [4.941, 5.082, 6.167], [10.114, 10.055, 9.701], [10.035, 4.465, 7.396], [1.264, 8.725, 8.125], [8.048, 9.364, 7.66], [1.68, 3.224, 8.193], [7.469, 8.053, 8.46], [3.792, 9.396, 12.553], [3.545, 7.342, 9.295], [2.501, 8.596, 11.975], [6.226, 5.941, 5.65], [8.746, 0.332, 5.53], [5.232, 4.37, 9.099], [3.571, 6.265, 10.493], [8.416, 2.32, 7.304], [9.173, 0.757, 10.416], [4.161, 3.177, 9.241], [5.539, 1.998, 6.08], [4.389, 0.881, 5.809], [0.324, 5.61, 12.179], [0.397, 7.447, 10.253], [7.909, 1.316, 9.525], [3.386, 0.126, 6.851], [2.403, 1.928, 10.526], [0.006, 4.91, 9.659], [2.026, 5.938, 6.014], [8.326, 10.379, 11.518], [5.095, 9.869, 11.654], [6.716, 3.698, 9.064], [6.88, 1.986, 5.157], [7.811, 8.13, 5.392], [4.512, 8.522, 8.838], [0.859, 4.606, 8.31], [10.011, 1.848, 11.146], [3.538, 4.49, 14.209], [1.22, 8.806, 6.504], [0.719, 5.907, 10.671], [4.936, 5.385, 10.371], [9.922, 4.499, 5.767], [8.8, 5.603, 5.371], [1.813, 5.718, 7.615], [5.887, 7.891, 8.319], [10.174, 8.499, 13.559], [2.17, 5.184, 14.775], [6.356, 8.925, 12.195], [4.932, 5.23, 7.77], [3.539, 5.602, 5.548], [2.037, 9.334, 10.608], [1.619, 1.88, 15.944], [0.9, 5.006, 5.25], [4.86, 9.497, 10.097], [0.772, 8.928, 9.64], [7.838, 8.135, 10.057], [8.956, 8.105, 12.516], [4.967, 3.49, 5.856], [1.839, 7.519, 5.761], [3.216, 7.113, 11.848], [8.409, 1.913, 5.733], [7.998, 6.759, 7.608], [3.024, 1.074, 8.094], [6.007, 5.603, 21.934], [7.119, 3.853, 21.643], [4.192, 10.779, 19.346], [9.84, 0.351, 21.446], [2.704, 3.927, 17.81], [7.449, 2.104, 23.457], [7.978, 3.8, 18.037], [4.64, 2.1, 23.409], [9.839, 3.846, 21.441], [3.343, 0.35, 23.032], [8.161, 7.375, 17.885], [1.87, 0.35, 21.64], [7.12, 0.355, 21.644], [1.727, 8.918, 17.749], [0.755, 2.1, 21.922], [5.728, 5.65, 19.771], [0.757, 9.1, 21.925], [2.198, 9.101, 23.455], [2.198, 2.103, 23.448], [8.595, 3.85, 23.03], [0.757, 5.599, 21.923], [9.518, 3.838, 19.379], [2.742, 10.845, 17.802], [-0.041, 10.155, 17.485], [6.008, 9.104, 21.932], [8.474, 5.617, 19.614], [9.582, 7.405, 19.34], [8.449, 2.029, 19.651], [4.591, 0.353, 21.449], [4.311, 7.343, 19.272], [1.689, 5.643, 18.164], [8.594, 0.353, 23.032], [7.451, 5.601, 23.459], [3.481, 2.04, 12.129], [9.892, 2.101, 23.402], [4.641, 5.602, 23.408], [1.869, 7.35, 21.641], [6.004, 2.104, 21.932], [5.627, 10.842, 17.976], [4.659, 10.358, 15.154], [3.343, 7.349, 23.033], [3.341, 3.85, 23.032], [9.603, 10.76, 19.332], [9.838, 7.349, 21.442], [4.641, 9.1, 23.405], [5.674, 9.023, 19.79], [2.198, 5.6, 23.454], [2.929, 7.162, 17.663], [5.696, 2.271, 19.787], [8.597, 7.351, 23.033], [7.451, 9.107, 23.459], [0.466, 2.063, 19.435], [4.216, 3.895, 19.368], [3.147, 5.63, 19.642], [4.59, 7.351, 21.448], [9.893, 5.598, 23.398], [4.59, 3.851, 21.45], [1.87, 3.852, 21.637], [9.893, 9.096, 23.401], [8.389, 9.141, 19.589], [3.205, 2.118, 19.496], [8.132, 0.426, 17.823], [7.378, 5.196, 16.02], [6.95, 9.079, 18.094], [0.487, 5.492, 19.787], [7.119, 7.354, 21.649], [6.9, 1.992, 18.22], [7.022, 5.738, 18.16], [-0.048, 4.114, 17.482], [0.467, 9.129, 19.773], [10.187, 7.315, 14.677], [1.996, 9.211, 15.82], [3.409, 3.969, 12.684], [9.733, 4.135, 14.437], [9.892, 9.941, 14.229], [9.068, 10.385, 16.016], [7.468, 9.223, 16.023], [6.937, 2.516, 16.101], [5.708, 4.04, 15.742], [5.663, 7.404, 17.691], [1.799, 2.146, 17.892], [3.159, 9.016, 19.376], [4.803, 5.498, 14.581], [5.145, 0.964, 11.852], [1.183, 8.504, 12.91], [8.835, 3.617, 16.134], [2.869, 0.441, 15.327], [5.485, 8.236, 14.897], [0.402, 7.258, 17.824], [9.375, 1.771, 15.595], [5.415, 4.154, 17.725], [10.496, 1.861, 13.401], [2.368, 1.163, 13.424], [0.406, 5.623, 14.09]]}, "run_times": ["melt and quench of 2 cells with the learned potential PET-MAD, 64 runs (166 atoms): 2,169 to 5,450 s each on 4 vCPUs (AMD EPYC, Intel Xeon).", "r²SCAN relaxation, 127 runs (166 atoms): 110 to 1,096 s each on 16 vCPUs (AMD EPYC, Intel Xeon).", "HSE06 single point, 4 runs (166 atoms): 696 to 1,161 s each on 16 vCPUs (Intel Xeon)."]}